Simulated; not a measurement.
{"series": "added Cl, on bare W(110)", "what_changes": "the coverage", "about": "These values are gathered from the members' own records, and the series may have further members that aren't given here. A pair of members is compared in the methods that have both. The methods disagree on it if two put it in opposite orders, each by more than any stated margin, and it's otherwise too close to tell if one is within that margin. Signs are counted likewise. A percentage is null where the mean size is within the margin. Agreement between methods doesn't show that they're right.", "quantities": [{"quantity": "the mean energy of 1/2 Cl₂(g) → Cl(surface), in eV", "methods_and_checks": ["r²SCAN+rVV10, on the lowest structures that a search on learned potentials and DFT's relaxations found. A mean or a change counts from the starting surface. RPBE and rev-vdW-DF2 are single points on the r²SCAN+rVV10 structures and lattice, and of those only rev-vdW-DF2 has dispersion. The cell keeps the untreated lattice, so a modified layer can be strained. Energies have no zero-point, thermal or spin–orbit terms, and none is a barrier. Against measurements, r²SCAN+rVV10 overbound atoms on metals by a mean 12% of their bonds (28% for halogens), where RPBE erred by 5%, and its shifts of levels were off by 38%. Both missed our marks."], "members": [{"member": "1.2 per nm², or 1/12 for each (1×1) cell of the unreconstructed face", "note": "The added atoms lie on the surface, and break none of its back bonds.", "r²SCAN+rVV10": -3.09, "RPBE": -2.35, "rev-vdW-DF2": -2.82}, {"member": "3.5 per nm², or 1/4 for each (1×1) cell of the unreconstructed face", "note": "The added atoms lie on the surface, and break none of its back bonds.", "r²SCAN+rVV10": -3.08, "RPBE": -2.34, "rev-vdW-DF2": -2.83}, {"member": "4.7 per nm², or 1/3 for each (1×1) cell of the unreconstructed face", "note": "The added atoms lie on the surface, and break none of its back bonds.", "r²SCAN+rVV10": -3.07, "RPBE": -2.32, "rev-vdW-DF2": -2.82}, {"member": "7.1 per nm², or 1/2 for each (1×1) cell of the unreconstructed face", "note": "The added atoms lie on the surface, and break none of its back bonds.", "r²SCAN+rVV10": -2.93, "RPBE": -2.18, "rev-vdW-DF2": -2.69}, {"member": "10.6 per nm², or 3/4 for each (1×1) cell of the unreconstructed face", "note": "The added atoms lie on the surface, and break none of its back bonds.", "r²SCAN+rVV10": -2.65, "RPBE": -1.85, "rev-vdW-DF2": -2.42}, {"member": "14.2 per nm², or 1 for each (1×1) cell of the unreconstructed face", "note": "Back bonds broken in the cell: 6. Added atoms that lie beneath a neighbour: 2. Atoms other than H, N, O, S and halogens that lie over 1.2 Å from the starting places that they best match: 1 W (up to 6.7 Å; 1 lifted by over 1.5 Å, and at most 4.3).", "r²SCAN+rVV10": -2.17, "RPBE": -1.54, "rev-vdW-DF2": -1.97}], "agreement": {"margin": 0.03, "all methods": {"on_each_member's_sign": {"agree": 6, "disagree": 0}, "on_each_pair's_order": {"agree": 12, "disagree": 0, "too_close_to_tell": 3}}, "RPBE against r²SCAN+rVV10": {"on_each_member's_sign": {"agree": 6, "disagree": 0}, "on_each_pair's_order": {"agree": 12, "disagree": 0, "too_close_to_tell": 3}, "mean_difference": 0.735, "mean_absolute_difference_as_percent_of_the_mean_size": 26.0, "mean_absolute_difference_in_changes_between_members_as_percent_of_their_mean_size": 14.8}, "rev-vdW-DF2 against r²SCAN+rVV10": {"on_each_member's_sign": {"agree": 6, "disagree": 0}, "on_each_pair's_order": {"agree": 12, "disagree": 0, "too_close_to_tell": 3}, "mean_difference": 0.24, "mean_absolute_difference_as_percent_of_the_mean_size": 8.5, "mean_absolute_difference_in_changes_between_members_as_percent_of_their_mean_size": 7.0}}}, {"quantity": "the change of the work function, in eV", "methods_and_checks": [{"for": ["1.2 per nm², or 1/12 for each (1×1) cell of the unreconstructed face", "3.5 per nm², or 1/4 for each (1×1) cell of the unreconstructed face", "4.7 per nm², or 1/3 for each (1×1) cell of the unreconstructed face", "7.1 per nm², or 1/2 for each (1×1) cell of the unreconstructed face", "10.6 per nm², or 3/4 for each (1×1) cell of the unreconstructed face"], "about": "r²SCAN+rVV10, on the lowest structures that a search on learned potentials and DFT's relaxations found. A mean or a change counts from the starting surface. RPBE and rev-vdW-DF2 are single points on the r²SCAN+rVV10 structures and lattice, and of those only rev-vdW-DF2 has dispersion. The cell keeps the untreated lattice, so a modified layer can be strained. Energies have no zero-point, thermal or spin–orbit terms, and none is a barrier. Against measurements, r²SCAN+rVV10 overbound atoms on metals by a mean 12% of their bonds (28% for halogens), where RPBE erred by 5%, and its shifts of levels were off by 38%. Both missed our marks."}, {"for": ["14.2 per nm², or 1 for each (1×1) cell of the unreconstructed face"], "about": "r²SCAN+rVV10, on the lowest structures that a search on learned potentials and DFT's relaxations found. A mean or a change counts from the starting surface. RPBE and rev-vdW-DF2 are single points on the r²SCAN+rVV10 structures and lattice, and of those only rev-vdW-DF2 has dispersion. The cell keeps the untreated lattice, so a modified layer can be strained. Energies have no zero-point, thermal or spin–orbit terms, and none is a barrier. Against measurements, r²SCAN+rVV10 overbound atoms on metals by a mean 12% of their bonds (28% for halogens), where RPBE erred by 5%, and its shifts of levels were off by 38%. Both missed our marks. A rebuilt layer's shift of levels depends on the structure that its search ended in, which all the methods share. In 76 such layers a second search moved it by a mean 22% (0.24 eV) in r²SCAN+rVV10, and by up to 2 eV, with a change of sign. It moved 78 plain overlayers' shifts by a mean 4%, and seven of those by 0.05 to 0.5 eV."}], "members": [{"member": "1.2 per nm², or 1/12 for each (1×1) cell of the unreconstructed face", "r²SCAN+rVV10": -0.18, "RPBE": -0.15, "rev-vdW-DF2": -0.16}, {"member": "3.5 per nm², or 1/4 for each (1×1) cell of the unreconstructed face", "r²SCAN+rVV10": -0.43, "RPBE": -0.37, "rev-vdW-DF2": -0.4}, {"member": "4.7 per nm², or 1/3 for each (1×1) cell of the unreconstructed face", "r²SCAN+rVV10": -0.53, "RPBE": -0.45, "rev-vdW-DF2": -0.49}, {"member": "7.1 per nm², or 1/2 for each (1×1) cell of the unreconstructed face", "r²SCAN+rVV10": -0.49, "RPBE": -0.41, "rev-vdW-DF2": -0.45}, {"member": "10.6 per nm², or 3/4 for each (1×1) cell of the unreconstructed face", "r²SCAN+rVV10": 0.14, "RPBE": 0.16, "rev-vdW-DF2": 0.13}, {"member": "14.2 per nm², or 1 for each (1×1) cell of the unreconstructed face", "RPBE": 0.77, "rev-vdW-DF2": 0.61}]}, {"quantity": "the energy to take off W(g), in eV", "methods_and_checks": ["r²SCAN+rVV10. Each value is one local removal from the lowest structure that a search found, with ligands from within 5 Å. What stays behind was only relaxed, so a value is an upper bound, and can jump by several eV between members with the atom that was within reach and how well its hole heals. All the methods share those structures, so their agreement doesn't make such a jump a trend in etching. None has been checked against a measurement. RPBE and rev-vdW-DF2 are single points on the r²SCAN+rVV10 structures and lattice, and of those only rev-vdW-DF2 has dispersion. The cell keeps the untreated lattice, so a modified layer can be strained. Energies have no zero-point, thermal or spin–orbit terms, and none is a barrier."], "members": [{"member": "1.2 per nm², or 1/12 for each (1×1) cell of the unreconstructed face", "note": "Bonds cut: 6 W–W and 1 W–Cl.", "r²SCAN+rVV10": 9.93, "RPBE": 9.03, "rev-vdW-DF2": 10.17}, {"member": "3.5 per nm², or 1/4 for each (1×1) cell of the unreconstructed face", "note": "Bonds cut: 6 W–W and 1 W–Cl.", "r²SCAN+rVV10": 9.43, "RPBE": 8.54, "rev-vdW-DF2": 9.76}, {"member": "4.7 per nm², or 1/3 for each (1×1) cell of the unreconstructed face", "note": "Bonds cut: 6 W–W and 1 W–Cl.", "r²SCAN+rVV10": 9.37, "RPBE": 8.49, "rev-vdW-DF2": 9.7}, {"member": "7.1 per nm², or 1/2 for each (1×1) cell of the unreconstructed face", "note": "Bonds cut: 6 W–W and 1 W–Cl.", "r²SCAN+rVV10": 9.02, "RPBE": 8.07, "rev-vdW-DF2": 9.35}], "agreement": {"margin": 0.03, "all methods": {"on_each_member's_sign": {"agree": 4, "disagree": 0}, "on_each_pair's_order": {"agree": 6, "disagree": 0}}, "RPBE against r²SCAN+rVV10": {"on_each_member's_sign": {"agree": 4, "disagree": 0}, "on_each_pair's_order": {"agree": 6, "disagree": 0}, "mean_difference": -0.905, "mean_absolute_difference_as_percent_of_the_mean_size": 9.6, "mean_absolute_difference_in_changes_between_members_as_percent_of_their_mean_size": 7.9}, "rev-vdW-DF2 against r²SCAN+rVV10": {"on_each_member's_sign": {"agree": 4, "disagree": 0}, "on_each_pair's_order": {"agree": 6, "disagree": 0}, "mean_difference": 0.308, "mean_absolute_difference_as_percent_of_the_mean_size": 3.3, "mean_absolute_difference_in_changes_between_members_as_percent_of_their_mean_size": 9.7}}}, {"quantity": "the energy to take off WCl₄(g), in eV", "methods_and_checks": ["r²SCAN+rVV10. Each value is one local removal from the lowest structure that a search found, with ligands from within 5 Å. What stays behind was only relaxed, so a value is an upper bound, and can jump by several eV between members with the atom that was within reach and how well its hole heals. All the methods share those structures, so their agreement doesn't make such a jump a trend in etching. None has been checked against a measurement. RPBE and rev-vdW-DF2 are single points on the r²SCAN+rVV10 structures and lattice, and of those only rev-vdW-DF2 has dispersion. The cell keeps the untreated lattice, so a modified layer can be strained. Energies have no zero-point, thermal or spin–orbit terms, and none is a barrier."], "members": [{"member": "4.7 per nm², or 1/3 for each (1×1) cell of the unreconstructed face", "note": "Bonds cut: 6 W–W and 10 W–Cl. It had 2 of its 4 ligands, and took 2 from other atoms.", "r²SCAN+rVV10": 10.48, "RPBE": 7.47, "rev-vdW-DF2": 9.87}, {"member": "7.1 per nm², or 1/2 for each (1×1) cell of the unreconstructed face", "note": "Bonds cut: 6 W–W and 10 W–Cl. It had 2 of its 4 ligands, and took 2 from other atoms.", "r²SCAN+rVV10": 9.55, "RPBE": 6.51, "rev-vdW-DF2": 9.04}, {"member": "10.6 per nm², or 3/4 for each (1×1) cell of the unreconstructed face", "note": "Bonds cut: 6 W–W and 9 W–Cl. It had 1 of its 4 ligands, and took 3 from other atoms.", "r²SCAN+rVV10": 6.69, "RPBE": 3.28, "rev-vdW-DF2": 6.4}, {"member": "14.2 per nm², or 1 for each (1×1) cell of the unreconstructed face", "note": "Bonds cut: 2 W–Cl. It had 4 of its 4 ligands already. With the rest in its lowest known form it would be 0.41 eV in r²SCAN+rVV10.", "RPBE": -0.18, "rev-vdW-DF2": 1.06}]}, {"quantity": "the energy to take off WCl₅(g), in eV", "methods_and_checks": ["r²SCAN+rVV10. Each value is one local removal from the lowest structure that a search found, with ligands from within 5 Å. What stays behind was only relaxed, so a value is an upper bound, and can jump by several eV between members with the atom that was within reach and how well its hole heals. All the methods share those structures, so their agreement doesn't make such a jump a trend in etching. None has been checked against a measurement. RPBE and rev-vdW-DF2 are single points on the r²SCAN+rVV10 structures and lattice, and of those only rev-vdW-DF2 has dispersion. The cell keeps the untreated lattice, so a modified layer can be strained. Energies have no zero-point, thermal or spin–orbit terms, and none is a barrier."], "members": [{"member": "7.1 per nm², or 1/2 for each (1×1) cell of the unreconstructed face", "note": "Bonds cut: 6 W–W and 14 W–Cl. It had 1 of its 5 ligands, and took 4 from other atoms. With the rest in its lowest known form it would be 10.52 eV in r²SCAN+rVV10.", "r²SCAN+rVV10": 11.07, "RPBE": 7.51, "rev-vdW-DF2": 10.18}, {"member": "10.6 per nm², or 3/4 for each (1×1) cell of the unreconstructed face", "note": "Bonds cut: 6 W–W and 10 W–Cl. It had 1 of its 5 ligands, and took 4 from other atoms. With the rest in its lowest known form it would be 7.02 eV in r²SCAN+rVV10.", "r²SCAN+rVV10": 8.24, "RPBE": 4.19, "rev-vdW-DF2": 7.57}, {"member": "14.2 per nm², or 1 for each (1×1) cell of the unreconstructed face", "note": "Bonds cut: 2 W–Cl. It had 5 of its 5 ligands already.", "RPBE": -0.52, "rev-vdW-DF2": 1.06}]}]}